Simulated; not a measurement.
{"formula": "PrMgSn", "space_group": "Pnma", "property": "phonon-limited electrical resistivity", "method": {"name": "An attempt at harmonic phonons and their coupling to each spin's electrons by linear response in PBEsol, without spin–orbit coupling", "program": "our DFT code", "known_error": "It leaves out magnons and disorder of the spins, and in our tests it gave 0.24 to 0.79 times the measured resistivities of seven magnets that are ordered at 300 K, and Fe's current a polarisation of 21%, against 77% measured in a film (arXiv:2412.20531), but no crystal in those tests has 4f moments."}, "notes": ["It's in PBEsol since we don't run r²SCAN's linear response on magnets.", "The remaining notes are on the crystal's structure and ground state.", "A real form can lie above another if it is made at high pressure or temperature. DFT can also misrank two forms, as r²SCAN puts rutile above anatase, and hcp Co above bcc.", "Pr is calculated as trivalent, with its 4f electrons held in the core, so their moment and levels are left out. Its PAW file is pslibrary's, regenerated with an added f projector that was set by agreement with VASP.", "The ground state's values with spin–orbit coupling are our DFT code's without it, plus the changes that VASP finds in r²SCAN, since our DFT code can't add it with our PAW files that hold 4f electrons in the core.", "r²SCAN can give a metal moments that are too large, or that the real one lacks, and can choose the wrong order."], "caution": "The crystal's structure or ground state is in some doubt; see the notes after the results.", "structure": {"cell": {"a": 7.833, "b": 4.631, "c": 9.085}, "sites": [["Pr", "4c", 0.0197, 0.25, 0.178], ["Mg", "4c", 0.1526, 0.25, 0.5656], ["Sn", "4c", 0.2746, 0.25, 0.8832]], "relaxed_in": "r²SCAN", "starting_structure": "a calculated one from the Materials Project"}, "values": {"resistivity_300K_microohm_cm": null}, "ground_state": {"method": "r²SCAN", "program": "our DFT code", "energy_above_hull_meV_per_atom": 22, "magnetic_order_without_4f_moments": "ferromagnetic"}, "notes_on_the_results": {"notes": ["No value is given. PBEsol loses its moments, so the response would be of another state than the ground state's. Either state may be the real one.", "The remaining notes are on the crystal's structure and ground state.", "The crystal lies 22 meV per atom above another structure of this formula, one from the Materials Project in space group I4/mmm."]}, "run_times": {"this_property": ["Our DFT code, PBEsol single point, 2 runs (12 atoms): 27 s (45 k-points, spin-polarised) and 31 s (280 k-points) on 4 vCPUs (Intel Xeon).", "Our DFT code, PBEsol single point (12 atoms, 280 k-points, spin-polarised): 23 s on 16 vCPUs (Intel Xeon).", "Our DFT code, PBEsol relaxation (12 atoms, 112 k-points, 6 steps): 37 s on 16 vCPUs (Intel Xeon).", "Together these used 20 vCPU-minutes."]}}